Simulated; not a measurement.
{"formula": "ZnSeO3", "space_group": "Pbca", "property": "an error bar on a formation energy", "method": {"name": "BEEF-vdW's ensemble, starting from the crystal as relaxed in r²SCAN", "program": "VASP 6.6.1", "settings": {"compare": "elements"}, "run_in": "BEEF-vdW", "as_run": ["Energies in BEEF-vdW, by VASP. Each spread is one standard deviation over its ensemble of functionals, with the structures and densities held.", "The crystal was relaxed again in BEEF-vdW, and its volume grew by 8.6%."], "by_quantity": ["formation energy: BEEF-vdW, with its ensemble's spread"], "in_general": "The crystal, its elements and competing phases are relaxed in BEEF-vdW, which has an ensemble of variants (Wellendorff et al., 2012). All variants are GGAs with the same dispersion, so their spread misses shared errors. Of our 124 nonmagnetic compounds, 65% had a measured enthalpy within one spread. BEEF-vdW's formation enthalpies averaged 0.18 eV per atom too shallow for insulators, 0.12 for carbides, nitrides and borides, and about right for intermetallics. VASP gives the energies, their parts, forces and stresses, and ASE makes the ensemble's members from the parts. Our own scripts step the structures to their minima, take differences between phases, and work out the members' spread and shares."}, "notes": ["Energies in BEEF-vdW, by VASP. Each spread is one standard deviation over its ensemble of functionals, with the structures and densities held.", "It wasn't set against any competing phase."], "caution": "Some of these results are doubtful; see the notes after them.", "values": {"formation_energy_in_BEEF-vdW_in_eV_per_atom": "-1.067 (relaxed again to a volume 9% larger than its ground state's)", "spread_of_the_formation_energy_over_BEEF-vdW's_ensemble_in_eV_per_atom": "0.157 (relaxed again to a volume 9% larger than its ground state's)"}, "structure": {"cell": {"a": 6.222, "b": 11.983, "c": 7.246}, "sites": [["Zn", "8c", 0.1344, 0.0953, 0.1083], ["Se", "8c", 0.1098, 0.1425, 0.5439], ["O", "8c", 0.0185, 0.5933, 0.153], ["O", "8c", 0.1585, 0.5654, 0.5292], ["O", "8c", 0.1996, 0.233, 0.9666]], "relaxed_in": "r²SCAN", "starting_structure": "a measured one from the Crystallography Open Database"}, "notes_on_the_results": {"notes": ["The crystal was relaxed again in BEEF-vdW, and its volume grew by 8.6%.", "Formation energy: −1.067 eV per atom, with a spread of 0.157, from hcp Zn (space group P6_3/mmc), trigonal Se (space group P3_121) and O₂ molecules.", "In BEEF-vdW the crystal relaxed again to a volume 9% larger than its ground state's. So a difference from a value for the ground state's structure may be partly the structure's."], "on_the_method": {"uncertainty_of_the_calculation": {"formation energy": "0.16 eV per atom"}}}, "run_times": {"this_calculation": ["VASP, BEEF-vdW single point, 2 runs (40 atoms): 71 s (12 k-points, light settings) and 4.6 min (36 k-points) on 32 vCPUs.", "The learned potential PET-OMat, finite-difference Hessian to precondition DFT's relaxation (40 atoms): 13 s on 4 vCPUs (AMD EPYC).", "VASP, BEEF-vdW relaxation (40 atoms, 12 k-points, 10 steps): 16 min on 32 vCPUs (AMD EPYC).", "VASP, BEEF-vdW single point with its error ensemble (40 atoms, 36 k-points): 4.8 min on 32 vCPUs (AMD EPYC).", "VASP, BEEF-vdW single point with its error ensemble, 3 runs: from 14 s (3 atoms, 288 k-points) to 4.4 min (2 atoms, 1 k-point, spin-polarised) on 16 vCPUs, summing to 5.1 min.", "Together these used 16 vCPU-hours."]}}